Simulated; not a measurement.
{"formula": "Ta2PtTe6", "space_group": "C2/m", "property": "optical response and colour of a metal", "method": {"name": "r²SCAN+rVV10", "program": "dft", "known_error": "In our tests on 21 metals, its reflectance near 633 nm missed the measured one by 4 percentage points in the median, but by 19 to 28 in copper, TiN and AuAl₂, and in an earlier test by 38 in VN."}, "notes": ["The spectrum is that of independent particles, without local fields or spin–orbit coupling. The free electrons' damping isn't calculated, but taken as 0.1 eV. The transitions between bands are smeared by 0.1 eV, and their lifetimes, which would smooth peaks and dips, are left out.", "A reflectance is a flat surface's at normal incidence, and the colour is that of its mirror reflection in daylight. They and ε are means over polarisations. The film is free-standing and has that mean ε, and the sunlight is AM1.5G. The sphere is far smaller than the wavelength, and a value for a range is a mean over photon energy. The dip is the lowest clear local minimum from 390 to 750 nm, and its place is only rough.", "Local fields would change ε most for light polarised perpendicular to its layers.", "The lowest plasmon is taken as the first energy at which ε₁ rises through zero with an ε₂ under 2, or under 5 if that zero is sharp. The strongest peak of energy loss can lie far higher. Over 8 eV ε₁ often grazes zero, so the plasmon can be many eV wide, and another zero could have counted. Its energy hasn't been tested against measurement."], "structure": {"cell": {"a": 17.14, "b": 3.7, "c": 8.071, "beta": 105.87}, "sites": [["Pt", "2a", 0, 0, 0], ["Ta", "4i", 0.3139, 0, 0.6198], ["Te", "4i", 0.1504, 0, 0.6065], ["Te", "4i", 0.1635, 0, 0.1037], ["Te", "4i", 0.4866, 0, 0.7554]], "relaxed_in": "r²SCAN+rVV10", "starting_structure": "a calculated one from the Alexandria database"}, "values": {"unscreened_plasma_energy_of_free_electrons_eV": 2.36, "least_unscreened_plasma_energy_over_polarisations_eV": 1.22, "polarisation_of_plasmon_and_onset": "in the direction in which the crystal conducts best", "lowest_plasmon_eV": 18.33, "interband_onset_eV": null, "reflectance_percent": {"450 nm": 35, "550 nm": 35, "633 nm": 37, "650 nm": 37}, "permittivity_at_633_nm": {"ε1": 5.0, "ε2": 10}, "dip_in_reflectance": {"wavelength_nm": 480, "reflectance_percent": 33}, "interband_ε2": {"0.5 eV": 39, "0.75 eV": 20, "1 eV": 14, "1.25 eV": 12, "1.5 eV": 12, "2 eV": 9.9, "3 eV": 8.8, "5 eV": 9.6}, "colour_CIELAB": {"L*": 66, "a*": 2, "b*": 0, "C*": 2}, "sunlight_absorbed_by_an_opaque_piece_percent": 58, "daylight_through_a_10_nm_film_percent": 42, "width_of_hyperbolic_range_eV": 0.0, "absorption_of_a_small_sphere_in_water_um2_per_um3": {"400 to 700 nm": 13, "700 to 1350 nm": 8.0}, "mean_interband_ε2_from_800_to_2500_nm": 17}, "ground_state": {"method": "r²SCAN+rVV10", "program": "dft", "energy_above_hull_meV_per_atom": 31, "magnetic_order": "none"}, "notes_on_the_results": {"notes": ["The free electrons' plasma energy is 2.36 eV (3.1 along b, 2.3 at 45° from a and 1.2 at 29° from c). The plasmon is given for light polarised in the direction in which the crystal conducts best. That polarisation's ε₁ first rises through zero at 1.22 eV, but with an ε₂ of 12 that is too damped to count as a plasmon. The lowest zero that is sharp, or has little loss, is the plasmon at 18.33 eV.", "Up to 8 eV, the mean ε₂ of the transitions between bands has a local peak of 12 at 4.3 eV. For light polarised in the direction in which the crystal conducts best, the ε₂ of the transitions between bands is already over 1 at 0.3 eV, the lowest energy that is looked at, so no onset is given. A clear window, in which it stays under 1 just above the plasmon, is looked for only where the plasmon lies under 5 eV.", "At 633 nm, by axis, ε is 3.4 + 11i nearly perpendicular to the bc plane, 4.2 + 12i along b and 7.5 + 8.0i at 9° from c. Depending on the polarisation, the reflectance runs from 29 to 41%, a contrast of 12 points.", "The absorption of a small sphere of it in water has no strong, clear peak between 0.5 and 5 eV, but rises to 46 μm² per μm³ by 5 eV. The sphere's plasmon needs ε₁ near −3.5 and a small ε₂.", "From 4.39 eV to 6.61 eV, ε₁ is negative for one polarisation and positive for another, and that is the widest of several such stretches. But to count as hyperbolic it has to be larger in size than ε₂ in both, and no such range is 0.05 eV wide. Within that stretch it comes nearest at 5.32 eV, where ε is −2.1 + 7.7i along b and 2.8 + 10i at 22° from c."]}, "run_times": {"this_property": ["r²SCAN+rVV10 single point with independent-particle optics (9 atoms, 288 k-points, 144-point k-mesh for the optics, 154 bands, k·p interpolation between the k-points): 55 s on 16 vCPUs (AMD EPYC)."]}}